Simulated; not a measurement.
{"formula": "Pd2InS3", "space_group": "P-3m1", "property": "band gap", "method": {"name": "HSE06, without phonons or spin–orbit coupling, but for the values that name the coupling", "program": "dft", "known_error": "In our tests HSE06 closed several narrow gaps, of up to 0.3 eV, and an optical one of 0.75 eV. A zero can also be false where the real crystal has a lower symmetry."}, "notes": ["The calculation keeps the crystal's symmetry, so it could miss a gap that needs orbitals or charges to order, or atoms to pair."], "structure": {"cell": {"a": 7.191, "c": 5.098}, "sites": [["Pd", "1a", 0, 0, 0], ["Pd", "3e", 0.5, 0, 0], ["In", "2d", "1/3", "2/3", 0.3901], ["S", "6i", 0.1739, 0.8261, 0.7617]], "relaxed_in": "r²SCAN", "starting_structure": "a calculated one from the Open Quantum Materials Database"}, "values": {"band_gap_eV": 0.0, "band_gap_with_spin_orbit_eV": 0.0}, "ground_state": {"method": "r²SCAN", "program": "dft", "energy_above_hull_meV_per_atom": 125, "band_gap_eV": 0.0, "magnetic_order": "none"}, "notes_on_the_results": {"notes": ["When HSE06 is made self-consistent with spin–orbit coupling, there is still no gap."]}, "run_times": {"this_property": ["HSE06 single point with band energies (12 atoms, 72 k-points, bands at 5 k-points): 28 s on 16 vCPUs (AMD EPYC).", "HSE06 single point (12 atoms, 72 k-points): 66 s on 16 vCPUs (Intel Xeon).", "r²SCAN+SOC single point with band energies (12 atoms, 144 k-points, with a search for the band edges over many further k-points): 17 s on 16 vCPUs (Intel Xeon).", "HSE06+SOC single point (12 atoms, 72 k-points): 8.3 min on 16 vCPUs (Intel Xeon).", "Together these used 2.7 vCPU-hours."]}}